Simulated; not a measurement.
{"material": "amorphous SiO₂/largely crystalline HfO₂ with an oxide layer of 75% Sc and 25% Sm", "family": "dipole layers between amorphous silica and largely crystalline hafnia", "design": {"dopant": "Sm", "codopant": "Sc", "share": 75}, "added_cations_1e14_per_cm2": {"Sc": 5.44, "Sm": 1.81}, "method": "Learned potentials made this structure. NEP89 quenched the two films, and PET-MAD relaxed them, and then, with every mass set to 25 u, melted the middle of the stack at 5000 K, held it at 3200 K for 4.5 ps, cooled it to 1400 K in 9 ps and then to 100 K, and relaxed it. r²SCAN in our DFT code at 500 eV (PAW, Γ point, dipole correction) then relaxed it for up to 12 steps, towards 0.12 eV/Å. Atoms tagged 0 stayed where the potentials put them, and those tagged 2 moved as one body. The undoped stacks' and crystalline oxides' values were calculated beforehand in our DFT code, with the same PAW files. A threshold shift is the vacuum step of a blank, which is the same stack with a layer of HfO₂, less this stack's. The learned potential is poor for open 4f shells, so it melted Y in place of Sm, and only the DFT relaxation tells the two apart. There Sm is trivalent, with its 4f electrons held in the core, so their levels are left out of the gap.", "check_against_measurements": "This method missed its check: for six elements, differences between mean shifts were 0.32 V off, where 0.25 was allowed and predicting no change gives 0.44. That supports a large change's direction, and not its size. The other quantities are unchecked. Measured with Sc alone, in other stacks: −0.05 V for a whole film of its oxide, with fixed charge taken out (Adachi et al., ECS Transactions 11(4), 157, 2007). No measured shift was compared for Sm.", "limits": "There is no silicon channel, gate metal or fixed charge, and the layer was put at the interface by hand. The potentials have no explicit long-range electrostatics. PET-MAD's energies favour large dipoles more than r²SCAN's do, so it probably exaggerates differences between layers. The slab's free faces can set its gap. The melt's height is fixed by an assumed volume for each oxide, which the added thickness mostly repeats.", "note": "This is one small glass. Its step scatters from glass to glass by 0.6 to 1.2 V, depending on the layer, so only the mean of many is a prediction. A state's shares are as our DFT code divides it among the atoms, and another division would give other shares.", "caution": "Some of these results are doubtful; see the notes after them.", "zero_of_the_shifts": "The blank only adds HfO₂ to HfO₂, which should shift nothing, yet its vacuum step lies 0.26 ± 0.05 V from that of the stack with no layer, for an unknown cause. So the zero of these shifts is unsure by about that much, and those from the blank were mostly more negative than the measured ones. This layer's mean shift is negative from the blank and positive from the stack with no layer, so the calculation doesn't show which way it moves a threshold.", "threshold_shift_of_all_cells_V": {"mean": -0.193, "standard_error": 0.064, "cells": 128, "mean_from_the_stack_with_no_layer": 0.072}, "r2SCAN": {"vacuum_step_hafnia_less_silica_eV": -0.413, "slab_gap_eV": 4.384, "highest_filled_state_shares": {"Si": 0.0, "O": 0.96, "Hf": 0.04, "Sm": 0.0, "Sc": 0.0}, "lowest_empty_state_shares": {"Si": 0.03, "O": 0.38, "Hf": 0.19, "Sm": 0.01, "Sc": 0.4}, "threshold_shift_V": -0.854, "largest_force_left_eV_per_angstrom": 0.072, "dopants": {"Sc": {"effective_coordination_number": 4.49, "oxygen_bond_angstrom": 2.044, "share_of_its_oxygens_on_Si": 0.55, "share_of_its_oxygens_on_Hf": 0.5}, "Sm": {"effective_coordination_number": 6.84, "oxygen_bond_angstrom": 2.359, "share_of_its_oxygens_on_Si": 0.14, "share_of_its_oxygens_on_Hf": 0.93}}, "Si_O_Si_bridges": 41, "oxygens_on_one_Si": 14, "O_O_bonds": 0}, "structure_from_the_learned_potentials": {"cell_angstrom": [10.5, 10.5, 29.0], "elements": "Si O Si O O O O O O Si O O Si O O O Si O O O Si O O O Si O O O O O Si O Si Si Si Si Si Si O O O O O Si Si O O O Si O O Si O Si Si O O Si O Si O O O O Si O O O O O Si O O O O Hf O O O O Hf O O Hf O Hf Hf O O O O O Hf O Hf O Hf O Hf Hf Hf O Hf O Hf O Hf O Hf O O Hf O O Hf O Hf O O O O O O Hf Hf Hf Hf O O O O Hf O O O O O O O O O Hf O O O O O O Sm O Sc O O Sc O O Sc O O Sc Sm Sc O Sc", "tags": "11010110011110111000000011111010111100011100100100101001100110111001000112222112122212121111211211121212221122211211221112111221122222221111221211111111111111111111", "positions_angstrom": [[8.312, 1.801, 14.388], [7.912, 2.937, 13.262], [9.562, 9.841, 6.625], [0.488, 6.663, 12.011], [8.583, 8.67, 6.017], [10.359, 1.755, 11.929], [2.102, 0.677, 12.851], [3.155, 3.699, 8.18], [9.185, 4.072, 5.92], [5.31, 3.308, 11.447], [2.438, 10.195, 10.377], [0.402, 9.3, 11.875], [7.513, 8.091, 9.923], [2.905, 9.26, 7.913], [4.022, 8.189, 10.01], [5.373, 3.194, 9.816], [2.637, 8.855, 9.471], [1.441, 1.63, 7.616], [7.373, 2.01, 6.1], [2.531, 6.176, 7.63], [7.741, 3.559, 6.551], [5.068, 5.57, 7.91], [2.299, 7.861, 5.69], [6.284, 1.317, 8.371], [1.985, 9.87, 11.907], [1.182, 3.008, 9.906], [9.1, 7.743, 10.384], [1.12, 4.104, 12.281], [5.371, 1.824, 12.145], [8.574, 0.166, 7.642], [4.73, 6.893, 10.657], [7.752, 3.458, 8.207], [0.838, 5.476, 13.078], [6.776, 2.589, 9.221], [2.197, 9.531, 15.77], [8.006, 3.379, 11.712], [7.122, 0.737, 7.115], [2.515, 6.272, 6.012], [0.587, 4.054, 7.636], [2.709, 6.808, 17.947], [5.396, 9.85, 13.265], [3.822, 5.671, 10.023], [2.121, 0.061, 5.712], [1.067, 1.28, 6.047], [3.997, 5.303, 13.153], [4.037, 5.784, 5.536], [10.129, 0.573, 5.712], [1.294, 7.95, 9.826], [3.575, 5.255, 8.464], [0.416, 9.106, 7.137], [4.038, 4.033, 12.151], [7.108, 8.424, 6.716], [4.628, 7.472, 15.86], [5.492, 5.781, 6.35], [1.964, 9.177, 6.587], [7.173, 9.492, 10.632], [4.509, 6.668, 12.323], [1.657, 3.068, 8.352], [7.347, 8.009, 8.276], [0.287, 3.133, 11.277], [6.34, 7.015, 10.443], [6.373, 9.893, 6.557], [5.012, 5.172, 14.402], [9.356, 4.011, 11.12], [0.122, 7.884, 10.998], [0.985, 2.749, 5.338], [1.237, 5.369, 5.464], [7.604, 2.157, 10.607], [6.233, 7.219, 6.084], [6.572, 4.59, 6.023], [0.334, 4.105, 6.035], [2.463, 5.633, 13.742], [9.208, 6.678, 18.085], [2.411, 8.234, 21.842], [0.648, 3.3, 23.657], [4.16, 7.12, 22.128], [5.906, 5.714, 21.643], [4.196, 6.903, 19.967], [4.115, 1.643, 19.991], [7.664, 0.493, 23.594], [5.947, 0.304, 19.476], [4.156, 3.304, 23.655], [0.655, 0.491, 23.6], [4.154, 1.869, 22.13], [9.263, 9.314, 17.934], [0.66, 7.117, 22.135], [9.38, 5.363, 19.541], [7.652, 3.303, 23.653], [2.477, 9.363, 17.4], [7.565, 4.349, 19.311], [7.813, 7.17, 16.093], [7.558, 4.554, 15.928], [9.403, 4.453, 23.23], [0.625, 6.518, 16.46], [5.916, 5.468, 19.617], [2.399, 0.457, 21.645], [7.67, 8.153, 18.31], [4.206, 4.32, 19.638], [9.378, 0.218, 19.484], [2.402, 4.452, 23.23], [2.383, 0.282, 19.522], [5.904, 2.985, 21.835], [9.268, 5.705, 16.094], [4.153, 5.744, 23.596], [0.65, 1.867, 22.128], [4.167, 8.552, 23.657], [4.294, 8.154, 18.178], [0.702, 6.778, 19.934], [5.905, 4.454, 23.224], [7.66, 8.553, 23.655], [5.911, 8.237, 21.833], [2.402, 5.489, 19.496], [0.706, 1.668, 20.008], [9.403, 5.713, 21.649], [0.691, 2.867, 18.314], [4.152, 2.409, 14.899], [9.413, 9.705, 23.226], [9.414, 8.235, 21.841], [5.252, 4.157, 17.07], [0.73, 9.668, 19.626], [5.747, 1.699, 18.008], [0.665, 8.55, 23.662], [7.617, 6.846, 20.028], [4.067, 2.869, 18.212], [4.176, 8.45, 14.057], [7.656, 1.869, 22.124], [5.913, 9.702, 23.225], [9.593, 1.597, 18.004], [4.065, 9.609, 19.553], [5.908, 0.46, 21.643], [7.651, 5.745, 23.602], [7.66, 7.12, 22.129], [4.157, 0.493, 23.598], [2.401, 2.981, 21.845], [9.409, 0.46, 21.638], [2.397, 5.709, 21.647], [2.308, 8.018, 15.11], [2.892, 8.722, 12.555], [5.923, 6.736, 18.054], [5.981, 9.311, 17.914], [0.654, 5.742, 23.607], [2.412, 9.702, 23.23], [7.658, 1.565, 19.907], [9.402, 2.987, 21.836], [2.383, 1.642, 17.989], [7.627, 9.564, 19.808], [8.31, 0.406, 13.487], [0.863, 10.229, 15.305], [0.565, 8.056, 18.12], [9.699, 4.208, 17.606], [6.141, 6.099, 16.12], [10.269, 5.414, 14.268], [7.198, 1.9, 15.55], [3.996, 1.05, 13.618], [6.63, 4.274, 11.695], [2.334, 4.186, 17.792], [6.818, 0.194, 12.105], [0.649, 4.28, 19.766], [9.825, 1.981, 14.855], [0.069, 0.636, 13.632], [7.766, 2.775, 17.682], [5.762, 3.357, 15.265], [3.58, 10.118, 15.078], [2.42, 6.2, 16.013]]}, "structure_after_r2SCAN": {"cell_angstrom": [10.5, 10.5, 29.0], "elements": "Si O Si O O O O O O Si O O Si O O O Si O O O Si O O O Si O O O O O Si O Si Si Si Si Si Si O O O O O Si Si O O O Si O O Si O Si Si O O Si O Si O O O O Si O O O O O Si O O O O Hf O O O O Hf O O Hf O Hf Hf O O O O O Hf O Hf O Hf O Hf Hf Hf O Hf O Hf O Hf O Hf O O Hf O O Hf O Hf O O O O O O Hf Hf Hf Hf O O O O Hf O O O O O O O O O Hf O O O O O O Sm O Sc O O Sc O O Sc O O Sc Sm Sc O Sc", "tags": "11010110011110111000000011111010111100011100100100101001100110111001000112222112122212121111211211121212221122211211221112111221122222221111221211111111111111111111", "positions_angstrom": [[8.31, 1.906, 14.232], [7.924, 3.06, 13.132], [9.562, 9.841, 6.625], [0.532, 6.797, 11.902], [8.583, 8.67, 6.017], [10.335, 1.877, 11.904], [2.096, 0.814, 12.771], [3.155, 3.699, 8.18], [9.185, 4.072, 5.92], [5.328, 3.44, 11.366], [2.445, 10.323, 10.307], [0.376, 9.449, 11.786], [7.516, 8.163, 9.903], [2.905, 9.26, 7.913], [4.048, 8.294, 9.976], [5.361, 3.242, 9.746], [2.649, 8.945, 9.469], [1.441, 1.63, 7.616], [7.373, 2.01, 6.1], [2.531, 6.176, 7.63], [7.741, 3.559, 6.551], [5.068, 5.57, 7.91], [2.299, 7.861, 5.69], [6.284, 1.317, 8.371], [1.96, 10.013, 11.828], [1.198, 2.996, 9.885], [9.099, 7.841, 10.353], [1.17, 4.223, 12.131], [5.406, 1.995, 12.111], [8.574, 0.166, 7.642], [4.739, 6.99, 10.599], [7.752, 3.458, 8.207], [0.854, 5.586, 12.926], [6.758, 2.607, 9.19], [2.317, 9.749, 15.63], [8.026, 3.489, 11.593], [7.122, 0.737, 7.115], [2.515, 6.272, 6.012], [0.587, 4.054, 7.636], [2.78, 7.052, 17.671], [5.394, 10.001, 13.072], [3.82, 5.759, 9.992], [2.121, 0.061, 5.712], [1.067, 1.28, 6.047], [3.982, 5.423, 13.038], [4.037, 5.784, 5.536], [10.129, 0.573, 5.712], [1.289, 8.071, 9.766], [3.575, 5.255, 8.464], [0.416, 9.106, 7.137], [4.04, 4.162, 12.03], [7.108, 8.424, 6.716], [4.713, 7.595, 15.547], [5.492, 5.781, 6.35], [1.964, 9.177, 6.587], [7.168, 9.59, 10.538], [4.489, 6.804, 12.251], [1.657, 3.068, 8.352], [7.347, 8.009, 8.276], [0.287, 3.219, 11.216], [6.349, 7.091, 10.431], [6.373, 9.893, 6.557], [5.02, 5.257, 14.239], [9.377, 4.101, 10.982], [0.123, 8.022, 10.933], [0.985, 2.749, 5.338], [1.237, 5.369, 5.464], [7.609, 2.213, 10.559], [6.233, 7.219, 6.084], [6.572, 4.59, 6.023], [0.334, 4.105, 6.035], [2.453, 5.746, 13.617], [9.245, 6.898, 17.734], [2.487, 8.46, 21.5], [0.724, 3.527, 23.315], [4.236, 7.346, 21.787], [5.982, 5.94, 21.301], [4.281, 7.118, 19.656], [4.158, 1.872, 19.654], [7.74, 0.72, 23.252], [5.998, 0.494, 19.165], [4.232, 3.531, 23.314], [0.73, 0.718, 23.258], [4.23, 2.096, 21.789], [9.265, 9.562, 17.58], [0.736, 7.344, 21.794], [9.472, 5.606, 19.217], [7.728, 3.53, 23.311], [2.662, 9.654, 17.247], [7.653, 4.585, 19.061], [7.87, 7.326, 15.728], [7.606, 4.686, 15.606], [9.478, 4.679, 22.888], [0.699, 6.521, 16.124], [5.98, 5.661, 19.286], [2.474, 0.683, 21.304], [7.715, 8.373, 17.998], [4.244, 4.542, 19.317], [9.452, 0.413, 19.16], [2.478, 4.678, 22.889], [2.456, 0.493, 19.185], [5.98, 3.211, 21.494], [9.286, 5.849, 15.803], [4.228, 5.97, 23.255], [0.726, 2.093, 21.786], [4.242, 8.779, 23.315], [4.367, 8.376, 17.953], [0.75, 7.0, 19.578], [5.981, 4.68, 22.883], [7.736, 8.779, 23.313], [5.986, 8.463, 21.492], [2.462, 5.712, 19.189], [0.811, 1.894, 19.675], [9.479, 5.939, 21.308], [0.766, 3.078, 17.986], [4.133, 2.602, 14.832], [9.489, 9.932, 22.884], [9.49, 8.461, 21.5], [5.394, 4.376, 16.873], [0.784, 9.893, 19.284], [5.75, 1.86, 17.686], [0.741, 8.776, 23.321], [7.695, 7.075, 19.693], [4.129, 3.067, 17.898], [4.192, 8.611, 13.878], [7.731, 2.095, 21.782], [5.989, 9.928, 22.884], [9.721, 1.784, 17.695], [4.169, 9.822, 19.338], [5.983, 0.687, 21.301], [7.727, 5.972, 23.261], [7.736, 7.346, 21.788], [4.233, 0.72, 23.257], [2.477, 3.207, 21.503], [9.484, 0.686, 21.297], [2.472, 5.935, 21.305], [2.373, 8.219, 15.058], [2.827, 8.825, 12.441], [5.999, 6.954, 17.745], [6.026, 9.523, 17.606], [0.73, 5.968, 23.266], [2.487, 9.929, 22.889], [7.726, 1.776, 19.563], [9.478, 3.214, 21.495], [2.444, 1.878, 17.646], [7.688, 9.774, 19.495], [8.349, 0.509, 13.356], [0.931, 10.407, 15.264], [0.617, 8.29, 17.669], [9.756, 4.42, 17.336], [6.21, 6.267, 15.834], [10.189, 5.466, 13.994], [7.143, 1.969, 15.322], [3.998, 1.259, 13.52], [6.658, 4.397, 11.546], [2.417, 4.464, 17.382], [6.834, 0.327, 11.994], [0.755, 4.499, 19.431], [9.8, 2.12, 14.755], [0.077, 0.746, 13.593], [7.827, 2.956, 17.437], [5.817, 3.501, 15.073], [3.665, 10.317, 14.907], [2.518, 6.213, 15.872]]}, "notes_on_the_results": {"known_limit": "Where our DFT code holds a lanthanide's 4f shell in the core, it uses pslibrary's PAW files with an added f projector. That projector was set by agreement with VASP, so a repeat in VASP isn't wholly independent. "}, "run_times": ["melt and quench of 2 cells with the learned potential PET-MAD, 64 runs (164 atoms): 2,531 to 5,647 s each on 4 vCPUs (AMD EPYC, Intel Xeon).", "r²SCAN relaxation in our DFT code, 128 runs (164 atoms): 131 to 772 s each on 16 vCPUs (AMD EPYC, Intel Xeon).", "HSE06 single point in our DFT code, 4 runs (164 atoms): 539 to 1,003 s each on 16 vCPUs (AMD EPYC, Intel Xeon)."]}